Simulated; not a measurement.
{"formula": "LaAlO3", "space_group": "R-3c", "property": "point defect", "of": {"defect": "Cr on Al's site"}, "method": {"name": "HSE06 supercell at one k-point, with the atoms relaxed from where r²SCAN left them after a search in PBEsol, and corrected for its size", "program": "VASP 6.6.1, with our DFT code for the band gap and the permittivities, and pydefect 0.10.1 for the correction", "known_error": "Twelve levels of V to Ni in five semiconductors, none an oxide or halide, lay 0.2 eV too near the valence band on average and up to 0.75; those tests had no relaxation in the hybrid."}, "notes": ["Charges from +3 to −1 were calculated, in a supercell of 80 atoms whose images lie 10.7 Å apart. There, at one mean-value k-point, away from Γ, VASP relaxed 25 defect structures with PBEsol, and then, with r²SCAN, the best at each charge that the defect held. A relaxation stops, often at its first step in the second functional, once it is predicted to gain under 4 meV more in the first or 8 meV in the second, and that gain is counted. One that runs out of steps may have up to 50 meV left. The size correction (after Kumagai and Oba) uses a static permittivity of 26 to 29 by axis.", "The remaining notes are on the crystal's structure and ground state.", "The gap in r²SCAN is typically 20 to 30% too narrow, by our tests."], "caution": "Some of these results are doubtful; see the notes after them.", "structure": {"cell": {"a": 5.368, "c": 13.11}, "sites": [["La", "6a", 0, 0, 0.25], ["Al", "6b", 0, 0, 0], ["O", "18e", 0.4704, 0, 0.25]], "relaxed_in": "r²SCAN", "starting_structure": "a measured one from the Crystallography Open Database"}, "values": {"stable_charges": null, "transition_levels": null}, "ground_state": {"method": "r²SCAN", "program": "our DFT code", "energy_above_hull_meV_per_atom": 0, "magnetic_order": "none"}, "notes_on_the_results": {"notes": ["VASP then relaxed the perfect cell and five of the defect's structures in HSE06, on the same lattice. The perfect cell's atoms moved by up to 0.03 Å, which gained 0.05 eV, and the defect's structures were given the same moves beforehand. The valence-band top is the perfect cell's highest level, moved by r²SCAN's step from its k-point to the true top. The gap of 5.43 eV is HSE06's by our DFT code on r²SCAN's structure, plus the 0.12 eV by which relaxing widened it at the cell's k-point.", "With r²SCAN, VASP also ran the states that are stable or nearly so in a larger supercell, of 200 atoms whose images lie 14.2 Å apart, but at a charge of −1, a carrier that was held in the first cell didn't stay localised there. So they all keep the first cell's energies, of which that state's is less sure than usual.", "Its levels in HSE06 aren't settled, since not every run finished soundly.", "Counting from the valence-band top, the study from r²SCAN's energies, in HSE06's gap of 5.31 eV on r²SCAN's structure, has (+3/+2) at 0.61 eV; (+2/+1) at 1.11 eV; (+1/0) at 1.82 eV.", "These further numbers aren't settled. By HSE06's own states, at +2, +1, 0 and −1, (+2/+1) lies 0.48 eV above the valence-band top, and (+1/0) lies 1.44 eV above the valence-band top."]}, "run_times": {"this_property": ["Our DFT code, r²SCAN single point (10 atoms, 108 k-points): 4 s on 4 vCPUs (AMD EPYC).", "Our DFT code, HSE06 single point with band energies (10 atoms, 4×4×4 k-mesh, bands at 1 k-point): 13 s on 16 vCPUs (AMD EPYC).", "Our DFT code, r²SCAN single point with band energies (10 atoms, 6×6×6 k-mesh, bands at 4 k-points): 5 s on 4 vCPUs (AMD EPYC).", "Our DFT code, r²SCAN DFPT Γ-point phonons, permittivity and Born charges with their ground state (10 atoms, 108 k-points, further k-points of its own for the field's response): 20 s on 16 vCPUs (Intel Xeon).", "pydefect, finite-size charge corrections, 31 runs: 2 to 4 s each on 4 vCPUs, summing to 86 s.", "Its runs, timed or not, include those on the perfect crystal, and the semilocal search for the defect's structures."]}}